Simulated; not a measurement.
{"material": "amorphous Sb₃₉S₃₄Se₂₇", "nominal_atomic_percent": {"S": 34.0, "Sb": 39.0, "Se": 27.0}, "how_its_cells_were_made": "A learned potential (a NEP) cooled 6 melts of about 100 atoms (starting temperature 1200 K) at 0.7 to 2.1 K/ps, under 0.3 GPa, and another, PET-MAD, annealed them. VASP, in r²SCAN+rVV10 without spin, then relaxed each glass's atoms and volume at 0 K. The melts were cooled under a load, which was chosen to bring six trial glasses near their measured densities. So fast a quench leaves more disorder than a real glass has, and the composition may really crystallise or unmix.", "cells": 6, "density": {"method": "The volume that VASP's r²SCAN+rVV10 gave after the learned potential's quench.", "known_error": "It was about 4% under the measured density in 32 chalcogenide glasses and films.", "g_per_cm3": 4.63}, "thermal_conductivity": {"method": "Calculated by the harmonic theory of Allen and Feldman, in r²SCAN+rVV10 without spin, by our plane-wave PAW DFT code. That relaxed each cell's atoms again at its volume, to 0.003 eV/Å, and found its force constants by perturbation theory, at 300 eV and Γ. They were interpolated to 4×4×4 wavevectors, with the long-ranged forces of the Born charges. Those forces are left out in cells 1, 5 and 6, where the filled and empty levels at that k-point, which may be a defect's, lie within 0.5 eV, and the levels there are smeared by 0.05 eV. A mode's diffusivity sums its couplings to the others by the heat flux, and we gave that sum's delta function a Gaussian's standard deviation of 0.4 to 0.42 meV, which is four spacings of the lower half of the modes. The modes have Bose–Einstein statistics, and the structure is frozen at every temperature. Anharmonicity, the long free paths of sound waves, any electrons' heat and a film's interfaces are left out.", "known_error": "It usually reads low, and it failed its check on changes. For about 35 chalcogenide glasses and films at room temperature, it gave a median of about 0.75 of the measured value, and 0.6 to 1.15 for eight in ten. Most bulk selenides read about 0.7, as did Ge₂Sb₂Te₅, the best-measured film, while one laboratory's films and two Te-rich glasses mostly read high. It followed the changes among bulk Ge–Ga–Se glasses, but among like tellurides it did worse than assuming none. Other temperatures are unchecked, and many such glasses soften or crystallise below 600 K.", "numerical_tests": "In tests on about ten chalcogenide cells, another k-point moved the value at 300 K by up to 4%, and the recommended 500 eV by about 1% at most. Leaving out the Born charges' forces lowered it by 2 to 6%. VASP's force constants, with our own sum, gave 7% more in one cell. Twice the atoms moved GeSe₂'s by −1 ± 3%.", "cautions": ["Some of these results are doubtful; see the notes after them."], "at_300_k_w_per_m_k": 0.181, "its_standard_error_over_the_cells": 0.002, "by_cell_at_300_k_w_per_m_k": {"1": 0.181, "2": 0.185, "3": 0.183, "4": 0.183, "5": 0.183, "6": 0.171}, "thermal_diffusivity_at_300_k_mm2_per_s": 0.132, "by_temperature_w_per_m_k": {"100 K": 0.156, "150 K": 0.17, "200 K": 0.176, "250 K": 0.179, "300 K": 0.181, "400 K": 0.183, "500 K": 0.184, "600 K": 0.184}, "notes_on_the_results": {"cautions": ["In cell 5, some interpolated modes away from Γ are imaginary, and are left out."]}}, "minimum_thermal_conductivity": {"method": "Cahill and Pohl's formula, for comparison, with the speeds of sound from Voigt's averages of VASP's r²SCAN+rVV10 elastic constants. For those a learned potential proposed how the ions follow a strain.", "known_error": "It reads high. For about 35 chalcogenides, the value at 300 K was a median 1.3 times the measured one, and 1.1 to 2.1 for eight in ten. Such cells' Young's moduli average about 14% under the measured ones, so the speeds are probably a little low.", "longitudinal_and_transverse_speeds_km_per_s": [2.49, 1.37], "at_300_k_w_per_m_k": 0.31, "at_high_temperature_w_per_m_k": 0.31}, "thermodynamics": {"method": "Our harmonic sums over the same r²SCAN+rVV10 modes of our DFT code, at constant volume.", "known_error": "They weren't checked against measurements. They leave out anharmonicity, expansion, the glass transition and the configurational entropy.", "heat_capacity_j_per_g_k": {"100 K": 0.214, "150 K": 0.256, "200 K": 0.277, "250 K": 0.289, "300 K": 0.296, "400 K": 0.303, "500 K": 0.306, "600 K": 0.308}, "vibrational_entropy_at_300_k_j_per_k_and_mole_of_atoms": 40.3, "zero_point_energy_mev_per_atom": 27.6}, "vibrations": {"method": "Our sums over the same harmonic r²SCAN+rVV10 modes and Allen–Feldman diffusivities of our DFT code, with the cells pooled. A participation ratio is 1 where all atoms share a mode's energy equally.", "known_error": "They weren't checked against measurements. In four cells of various glasses, VASP's wavenumbers agreed within about 5 cm⁻¹ (root mean square). So small a cell describes the lowest band poorly, and overstates a localised mode's participation ratio.", "columns": ["per cent of the modes", "their mean diffusivity in mm²/s", "per cent of the conductivity at 300 K", "their mean participation ratio at Γ", "per cent of the infrared intensity at Γ, by the Born charges of cells 2, 3 and 4"], "by_wavenumber_per_cm": {"0 to 20": [1.9, 0.587, 8.8, 0.32, 0.2], "20 to 40": [7.9, 0.33, 20.9, 0.42, 1.6], "40 to 60": [10.6, 0.226, 19.2, 0.41, 2.4], "60 to 80": [10.6, 0.163, 13.7, 0.39, 3.7], "80 to 100": [9.2, 0.128, 9.3, 0.37, 4.3], "100 to 120": [7.9, 0.104, 6.4, 0.33, 4.6], "120 to 140": [6.5, 0.081, 4.1, 0.25, 6.0], "140 to 160": [5.1, 0.064, 2.5, 0.17, 8.9], "160 to 180": [5.3, 0.073, 2.9, 0.17, 11.7], "180 to 200": [5.9, 0.068, 3.0, 0.17, 7.4], "200 to 220": [5.4, 0.046, 1.9, 0.14, 6.2], "220 to 240": [2.8, 0.029, 0.6, 0.09, 5.7], "240 to 260": [2.6, 0.043, 0.8, 0.07, 6.0], "260 to 280": [3.7, 0.043, 1.1, 0.1, 8.8], "280 to 300": [4.8, 0.062, 2.0, 0.12, 10.6], "300 to 320": [4.9, 0.057, 1.8, 0.12, 6.5], "320 to 340": [4.0, 0.034, 0.9, 0.08, 4.2], "340 to 360": [0.8, 0.011, 0.1, 0.05, 0.8], "360 to 380": [0.1, 0.007, 0.0, 0.02, 0.4]}}, "notes_on_the_results": {"remarks": ["1 of the 6 melts showed Bragg peaks at first, and ended amorphous only when cooled again, faster."]}, "run_times": ["r²SCAN+rVV10 relaxation, perturbation theory and Allen–Feldman sums in our DFT code, 3 runs (97 to 103 atoms): 650 to 1,091 s each on 16 vCPUs (AMD EPYC).", "r²SCAN+rVV10 relaxation, perturbation theory with a field and Allen–Feldman sums in our DFT code, 3 runs (97 to 103 atoms): 872 to 987 s each on 16 vCPUs (AMD EPYC)."]}